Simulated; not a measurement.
{"material": "amorphous As₁₂Te₈₈", "family": "selector and phase-change alloys", "design": {"base": "Te", "second": "As", "second_percent": 12, "third": null, "third_percent": 0, "fourth": null, "fourth_percent": 0}, "nominal_atomic_percent": {"As": 12.0, "Te": 88.0}, "method": "One cell of this glass, which learned potentials quenched from the melt and DFT then relaxed. One cell's values scatter about the glass's. The melts were cooled under a load, which was chosen to bring six trial glasses near their measured densities. So fast a quench leaves more disorder than a real glass has, and the composition may really crystallise or unmix. VASP then calculated the cells in r²SCAN+rVV10 at one k-point, without spin. A cell counts as relaxed if no force is over 0.15 eV/Å. A learned potential proposes how the ions follow a strain or a field, and directions in which it slides are pinned. That can leave one cell's modulus a fifth too high. The moduli are Voigt's averages, an upper bound. Neighbours are counted within 0.4 Å of the sum of their covalent radii but not across four-membered rings, and their means are over the atoms. The mean bond length averages each kind of bond's median. The formation energy is from the elements' crystals and molecules, whose runs had their own cutoff and k-meshes, with no correction. The electrons' responses are plain r²SCAN's. The spectrum is of independent electrons on a finer mesh, with the empty bands raised by HSE06's shift. Tauc's line is fitted where α is 100,000 to 400,000 per cm. The index is at 1550 nm, from that spectrum alone. The index leaves out the defects' absorption, below the Tauc gap or under 0.25 eV in r²SCAN. A nearly gapless cell's index can be a fifth from the others'.", "check_against_measurements": {"summary": "Against measurements on chalcogenide films and glasses, this method's mean error, and its root-mean-square error in a change, were: density 3% low and 4% (32 cases, and 1 with no value); Young's modulus 14% low and 20% (32 cases); index 7% high and 11% (18 cases); dielectric constant κ 4% high and 24% (8 cases, and 2 with no value); Tauc gap 22% low and 29% (27 cases). Over amorphous materials of all sorts, they were 1% high and 2% for 50 bond lengths, and 1% high and 13% for 53 coordination numbers. Between like materials the Tauc gap did no better than predicting no change. There were too few cases to judge dielectric constant κ. No formation energy or thermal conductivity was compared.", "properties": {"density": {"bar": "met", "least_change_taken_as_resolved": "10%"}, "Young's modulus": {"bar": "missed, with an error in a change of 20%, against a bar of 13% and 44% for predicting no change", "least_change_taken_as_resolved": "22%"}, "refractive index": {"bar": "missed, with an error in a change of 11%, against a bar of 3.5% and 22% for predicting no change", "least_change_taken_as_resolved": "13%"}, "mean bond length": {"bar": "missed, with an error in a change of 2.7% among films, against a bar of 2% and 22% for predicting no change", "least_change_taken_as_resolved": "4%"}, "mean coordination number": {"bar": "missed, with an error in a change of 13% (15% among films), against a bar of 10% and 69% for predicting no change", "least_change_taken_as_resolved": "17%"}}, "failed": {"Tauc gap, between like materials": "an error in a change of 29%, against a bar of 9% and 24% for predicting no change"}}, "atoms_in_the_cell": {"As": 12, "Te": 88}, "density_g_per_cm3": 5.686, "youngs_modulus_gpa": 16.944, "mean_coordination": 2.24, "mean_bond_length_angstrom": 2.778, "formation_energy_ev_per_atom": 0.124, "bulk_modulus_gpa": 15.896, "shear_modulus_gpa": 6.407, "failures": [], "structure_from_the_learned_potential": {"cubic_cell_side_angstrom": 15.013, "positions_angstrom": {"As": [[12.289, 14.974, 6.958], [14.295, 4.059, 2.958], [13.892, 14.079, 8.602], [10.036, 8.241, 8.324], [13.934, 0.052, 4.183], [13.921, 2.705, 12.771], [10.869, 7.189, 6.217], [10.154, 14.07, 7.879], [6.169, 5.615, 2.662], [4.862, 13.18, 13.4], [8.701, 10.856, 10.456], [12.635, 5.607, 9.128]], "Te": [[5.955, 4.718, 0.185], [3.183, 6.315, 6.029], [3.128, 12.151, 4.332], [14.829, 12.146, 14.309], [12.368, 2.116, 8.465], [12.577, 8.208, 9.141], [11.34, 0.013, 13.935], [12.666, 12.764, 4.1], [7.484, 14.365, 10.678], [9.131, 4.312, 7.032], [10.834, 14.205, 10.488], [12.024, 11.759, 11.129], [1.962, 3.9, 2.933], [11.49, 3.153, 11.818], [4.669, 13.902, 10.868], [6.211, 13.18, 7.191], [1.759, 3.399, 14.703], [4.98, 2.815, 10.498], [7.133, 3.609, 12.003], [2.005, 5.588, 8.481], [13.988, 0.143, 12.348], [6.172, 9.715, 14.856], [2.682, 5.145, 12.606], [9.632, 5.044, 3.203], [10.605, 3.589, 0.718], [13.623, 6.583, 3.202], [9.272, 8.076, 1.557], [11.653, 5.788, 12.678], [11.767, 8.858, 0.569], [9.448, 10.141, 3.465], [13.269, 11.52, 8.495], [14.715, 11.348, 5.687], [10.516, 11.519, 7.301], [0.897, 8.126, 14.905], [3.954, 10.706, 13.445], [1.478, 2.858, 5.544], [9.451, 2.579, 4.512], [14.621, 7.233, 5.776], [9.31, 5.939, 9.425], [5.396, 4.659, 6.326], [1.271, 11.977, 1.713], [7.085, 0.145, 5.372], [7.663, 11.083, 6.246], [1.429, 9.713, 7.535], [13.824, 4.766, 6.866], [2.608, 14.455, 14.252], [7.874, 13.048, 0.804], [14.496, 5.837, 10.99], [4.12, 6.878, 14.215], [6.419, 1.528, 8.494], [12.509, 13.087, 0.578], [3.718, 9.714, 5.662], [4.0, 7.079, 2.932], [13.413, 4.83, 0.57], [5.885, 8.946, 3.778], [9.504, 13.844, 4.679], [3.531, 7.09, 10.206], [9.447, 2.057, 8.796], [5.528, 11.918, 2.76], [3.515, 0.947, 5.373], [11.71, 9.197, 4.723], [14.414, 0.632, 1.659], [10.735, 11.095, 14.343], [2.852, 0.061, 2.857], [7.989, 12.296, 12.537], [3.022, 11.434, 9.026], [9.864, 14.619, 1.975], [7.012, 7.849, 12.873], [7.776, 2.464, 1.03], [8.468, 6.753, 5.348], [0.92, 13.894, 6.968], [1.296, 11.899, 11.176], [0.368, 9.346, 2.256], [6.156, 6.167, 9.524], [4.047, 1.864, 14.503], [2.039, 1.038, 8.528], [9.218, 5.631, 14.171], [1.759, 0.235, 11.259], [0.427, 3.26, 10.658], [0.749, 9.094, 11.05], [9.474, 8.847, 11.984], [5.586, 14.592, 1.795], [12.055, 1.651, 3.114], [6.154, 10.341, 10.048], [5.389, 3.401, 3.863], [13.844, 8.801, 13.018], [6.578, 8.551, 8.003], [7.673, 1.266, 13.481]]}}, "structure_relaxed_by_dft": {"cubic_cell_side_angstrom": 15.243, "positions_angstrom": {"As": [[12.672, 15.228, 7.152], [14.38, 4.432, 3.24], [14.297, 14.545, 8.919], [10.149, 8.458, 8.382], [14.429, 15.214, 4.019], [13.997, 2.824, 12.833], [10.75, 7.369, 6.195], [10.567, 14.293, 8.063], [5.796, 5.676, 2.571], [5.112, 13.409, 13.498], [8.935, 10.939, 10.58], [12.694, 5.812, 9.242]], "Te": [[5.982, 4.73, 0.07], [3.054, 6.409, 6.092], [3.018, 12.319, 4.655], [14.655, 12.318, 14.438], [12.373, 2.25, 8.424], [12.719, 8.408, 9.144], [11.571, 0.124, 13.955], [13.283, 12.793, 3.778], [7.785, 14.566, 10.987], [8.923, 4.432, 7.215], [11.093, 14.578, 10.69], [12.268, 12.135, 11.303], [1.784, 3.926, 3.087], [11.604, 3.277, 11.754], [4.937, 14.193, 11.002], [6.83, 13.365, 7.543], [1.842, 3.522, 14.889], [5.177, 3.037, 10.748], [7.422, 3.515, 12.235], [1.985, 5.564, 8.498], [14.337, 0.211, 12.904], [6.468, 9.715, 14.791], [2.589, 5.079, 12.658], [9.678, 5.15, 3.363], [10.845, 3.526, 1.012], [13.923, 6.993, 3.457], [9.277, 7.893, 1.483], [11.794, 5.746, 13.039], [11.745, 8.725, 0.473], [9.117, 10.039, 3.324], [13.825, 11.959, 8.906], [0.272, 11.375, 6.103], [11.122, 11.829, 7.391], [1.225, 8.131, 0.222], [4.208, 10.92, 13.616], [1.422, 2.866, 5.761], [9.548, 2.758, 4.888], [14.701, 7.423, 6.087], [9.499, 6.261, 9.653], [5.315, 4.741, 6.217], [1.22, 12.251, 1.281], [6.755, 14.81, 5.187], [8.271, 11.305, 6.466], [1.873, 9.856, 7.881], [13.762, 4.859, 6.948], [2.808, 14.684, 14.246], [7.878, 13.598, 0.715], [14.585, 5.953, 11.138], [4.384, 6.766, 14.054], [6.357, 1.557, 8.637], [12.237, 13.38, 0.547], [4.32, 9.872, 5.367], [3.476, 6.859, 2.723], [13.6, 4.867, 0.765], [5.101, 9.253, 2.777], [10.681, 13.365, 4.455], [3.527, 7.185, 10.133], [9.229, 2.06, 8.773], [5.707, 12.642, 3.606], [3.619, 1.163, 5.536], [11.445, 9.42, 4.627], [14.296, 0.803, 1.54], [10.709, 10.905, 14.353], [2.651, 0.015, 3.189], [8.258, 12.443, 12.698], [3.139, 11.698, 9.482], [9.901, 14.906, 2.132], [7.226, 7.818, 12.877], [7.906, 2.483, 1.198], [8.345, 6.891, 5.36], [1.175, 14.268, 7.402], [1.404, 12.065, 11.713], [0.428, 9.721, 2.302], [6.059, 6.237, 9.391], [4.173, 1.988, 14.797], [2.233, 1.297, 8.714], [9.476, 5.352, 14.548], [1.921, 0.198, 11.594], [0.254, 3.347, 10.735], [0.807, 9.276, 11.379], [9.782, 8.941, 12.14], [5.173, 14.794, 1.825], [12.378, 1.595, 3.483], [6.407, 10.391, 10.113], [5.2, 3.371, 3.788], [14.505, 8.627, 13.534], [6.774, 8.624, 8.004], [7.692, 1.212, 13.97]]}}, "run_times": ["melt and quench on a learned NEP in LAMMPS, and an anneal on PET-MAD-S 1.6, 6 runs (100 atoms): 1,246 to 1,513 s each on 4 vCPUs (AMD EPYC).", "r²SCAN+rVV10 relaxation in VASP, 6 runs (100 atoms): 1,798 to 3,298 s each on 16 vCPUs (AMD EPYC, Intel Xeon).", "a step, with no result, 4 runs: 61 to 174 s each on 16 vCPUs (AMD EPYC, Intel Xeon).", "r²SCAN+rVV10 elastic constants in VASP, 6 runs (100 atoms): 1,290 to 3,138 s each on 16 vCPUs (AMD EPYC, Intel Xeon).", "HSE06 levels in VASP, 4 runs (100 atoms): 205 to 348 s each on 16 vCPUs (AMD EPYC, Intel Xeon).", "r²SCAN optical spectrum in VASP, 4 runs (100 atoms): 816 to 2,678 s each on 16 vCPUs (AMD EPYC)."]}